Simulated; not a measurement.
{"material": "Rh(111) on TaSi₂(0001) (C40 structure)", "family": "metal films on ceramics with which they would react", "design": {"metal": "Rh(111)", "substrate": "TaSi2(0001)"}, "interface": "Rh(111) on TaSi₂(0001) (C40 structure)", "metal_structure": "fcc", "model": "A clean film on a clean face, at 0 K. It is strained to a common cell with at least six of its atoms to a layer, and never to a smaller one or a multiple of that, even where the two lattices match, so it usually meets the face at many different sites. The work of adhesion is the work to part them, or twice the metal's surface energy if that is less. The contact angle follows from it by the Young–Dupré equation.", "method": "r²SCAN+rVV10 with PAW at 450 eV, in the DFT code. The learned potential PET-MAD searched for the face's reconstruction and the film's placing, and DFT relaxed the lowest that it found, with the ceramic's lower half held and the film's outer layers rigid. There is no dipole correction. Each material's crystal and surface energy, and an insulator's band edges, were calculated once beforehand, and aren't among this design's timed runs.", "check_against_measurements": {"summary": "This method failed its check. On 45 pairs that would react, changes in the work of adhesion were 1.3 J/m² from those of liquid drops, mostly read at second hand, where 0.45 was allowed and predicting none gives 0.94. Under half of the large changes had the right sign. The drops' works were divided by 0.78, for temperature. A real drop lies on the products of its reaction, while this film lies on the unreacted crystal. The angle was not scored, and the height and any barrier are unchecked.", "properties": {}}, "work_of_adhesion_J_per_m2": 5.34, "work_to_part_J_per_m2": 5.4, "work_to_part_before_sides_relax_J_per_m2": 5.7, "work_to_part_by_PET_MAD_J_per_m2": 4.45, "given_back_as_sides_relax_J_per_m2": {"film": 0.21, "ceramic": 0.09}, "contact_angle_degrees": 0, "metal_surface_energy_J_per_m2": 2.67, "ceramic_surface_energy_mean_of_both_faces_J_per_m2": 2.76, "first_layer_above_highest_ceramic_atom_angstrom": 1.98, "first_layer_to_nearest_ceramic_atom": {"Rh–Ta": {"least_angstrom": 2.49, "mean_angstrom": 2.79, "film_atoms": 13, "film_atoms_near_the_least": 10, "near_means_within_angstrom": 0.35}, "Rh–Si": {"least_angstrom": 2.28, "mean_angstrom": 2.47, "film_atoms": 13, "film_atoms_near_the_least": 10, "near_means_within_angstrom": 0.35}}, "in_the_top_angstrom_of_a_cell_of_the_bare_face": "2 Si and 1 Ta", "area_angstrom2": 78.7, "film_principal_strains": [-0.0129, -0.0129], "angle_as_laid_between_film_shortest_in_plane_bond_and_face_shortest_repeat_degrees": 13.9, "k_mesh": [3, 3, 1], "crystals": ["TaSi₂ is indexed in P6422, with a = 4.767 Å, c = 6.556 Å, as DFT relaxed it. It started from the Crystallography Open Database's entry 1532207, which PET-MAD relaxed first."], "structure_relaxed_by_PET_MAD": {"cell_angstrom": [[9.533, 0.0, 0.0], [-4.767, 8.256, 0.0], [0.0, 0.0, 30.853]], "elements": ["Ta", "Ta", "Ta", "Ta", "Si", "Si", "Si", "Si", "Si", "Si", "Si", "Si", "Ta", "Ta", "Ta", "Ta", "Si", "Si", "Si", "Si", "Si", "Si", "Si", "Si", "Ta", "Ta", "Ta", "Ta", "Si", "Si", "Si", "Si", "Si", "Si", "Si", "Si", "Ta", "Ta", "Ta", "Ta", "Si", "Si", "Si", "Si", "Si", "Si", "Si", "Si", "Ta", "Ta", "Ta", "Ta", "Si", "Si", "Si", "Si", "Si", "Si", "Si", "Si", "Ta", "Ta", "Ta", "Ta", "Si", "Si", "Si", "Si", "Si", "Si", "Si", "Si", "Rh", "Rh", "Rh", "Rh", "Rh", "Rh", "Rh", "Rh", "Rh", "Rh", "Rh", "Rh", "Rh", "Rh", "Rh", "Rh", "Rh", "Rh", "Rh", "Rh", "Rh", "Rh", "Rh", "Rh", "Rh", "Rh", "Rh", "Rh", "Rh", "Rh", "Rh", "Rh", "Rh", "Rh", "Rh", "Rh", "Rh", "Rh", "Rh", "Rh", "Rh", "Rh", "Rh", "Rh", "Rh", "Rh", "Rh", "Rh", "Rh", "Rh", "Rh", "Rh"], "positions_angstrom": [[2.385, 0.001, 5.676], [0.001, 4.129, 5.676], [7.151, 0.001, 5.676], [4.768, 4.129, 5.676], [0.022, 1.412, 5.501], [-2.362, 5.54, 5.501], [4.788, 1.412, 5.501], [2.405, 5.54, 5.501], [2.365, 2.716, 5.5], [-0.019, 6.844, 5.5], [7.131, 2.716, 5.5], [4.748, 6.844, 5.5], [-1.191, 2.064, 7.782], [-3.574, 6.192, 7.782], [3.576, 2.064, 7.782], [1.192, 6.192, 7.782], [1.261, 3.483, 7.76], [-1.122, 7.611, 7.76], [6.027, 3.483, 7.76], [3.644, 7.611, 7.76], [1.124, 0.645, 7.76], [-1.26, 4.773, 7.76], [5.89, 0.645, 7.76], [3.507, 4.773, 7.76], [1.192, 2.064, 9.962], [-1.192, 6.192, 9.962], [5.958, 2.064, 9.962], [3.575, 6.192, 9.962], [3.632, 0.655, 9.962], [1.249, 4.783, 9.962], [8.399, 0.655, 9.962], [6.016, 4.783, 9.962], [-1.249, 3.473, 9.962], [-3.632, 7.601, 9.962], [3.518, 3.473, 9.962], [1.134, 7.601, 9.962], [2.384, -0.002, 12.151], [-0.004, 4.126, 12.142], [7.144, -0.004, 12.153], [4.765, 4.124, 12.144], [0.002, 1.314, 12.152], [-2.39, 5.445, 12.145], [4.767, 1.31, 12.155], [2.382, 5.444, 12.158], [2.382, 2.806, 12.156], [0.002, 6.938, 12.156], [7.159, 2.803, 12.146], [4.76, 6.939, 12.15], [-1.185, 2.056, 14.354], [-3.585, 6.193, 14.342], [3.578, 2.058, 14.357], [1.186, 6.196, 14.363], [1.246, 3.51, 14.319], [-1.138, 7.611, 14.345], [6.023, 3.45, 14.298], [3.624, 7.603, 14.335], [1.136, 0.643, 14.331], [-1.259, 4.801, 14.305], [5.903, 0.641, 14.357], [3.517, 4.747, 14.327], [1.169, 2.113, 16.454], [-1.316, 6.216, 16.504], [6.073, 2.045, 16.507], [3.582, 6.129, 16.473], [3.414, 0.674, 16.566], [1.126, 4.893, 16.646], [8.452, 0.625, 16.606], [5.921, 4.691, 16.462], [-1.154, 3.571, 16.488], [-3.694, 7.619, 16.597], [3.63, 3.345, 16.646], [1.332, 7.574, 16.592], [5.403, 2.546, 18.868], [2.874, 1.899, 18.593], [0.295, 1.227, 18.717], [7.258, 0.614, 18.611], [3.65, 4.453, 18.694], [1.041, 3.739, 18.682], [7.979, 3.133, 18.707], [1.812, 6.295, 18.596], [-0.735, 5.641, 18.87], [6.227, 5.069, 18.706], [4.724, -0.031, 18.346], [-2.578, 7.586, 18.637], [4.402, 6.989, 18.749], [6.901, 2.075, 20.998], [4.334, 1.434, 20.977], [1.788, 0.82, 20.964], [8.729, 0.185, 21.005], [5.075, 4.024, 21.01], [2.514, 3.364, 20.961], [-0.057, 2.716, 20.975], [3.249, 5.917, 20.985], [0.713, 5.267, 21.023], [-1.884, 4.622, 21.004], [1.408, 7.802, 20.914], [-1.133, 7.181, 20.973], [5.83, 6.548, 20.982], [8.381, 1.666, 23.166], [5.814, 1.03, 23.166], [3.247, 0.395, 23.166], [0.681, -0.24, 23.166], [6.547, 3.571, 23.166], [3.981, 2.936, 23.166], [1.414, 2.301, 23.166], [4.714, 5.476, 23.166], [2.147, 4.841, 23.166], [-0.419, 4.206, 23.166], [2.881, 7.381, 23.166], [0.314, 6.746, 23.166], [-2.253, 6.111, 23.166], [5.447, 2.512, 25.353], [2.881, 1.877, 25.353], [0.314, 1.242, 25.353], [7.281, 0.607, 25.353], [3.614, 4.418, 25.353], [1.047, 3.782, 25.353], [8.014, 3.147, 25.353], [1.781, 6.323, 25.353], [-0.786, 5.688, 25.353], [6.181, 5.053, 25.353], [4.714, -0.028, 25.353], [-2.619, 7.593, 25.353], [4.347, 6.958, 25.353]]}, "structure_relaxed_by_DFT": {"cell_angstrom": [[9.533, 0.0, 0.0], [-4.767, 8.256, 0.0], [0.0, 0.0, 30.853]], "elements": ["Ta", "Ta", "Ta", "Ta", "Si", "Si", "Si", "Si", "Si", "Si", "Si", "Si", "Ta", "Ta", "Ta", "Ta", "Si", "Si", "Si", "Si", "Si", "Si", "Si", "Si", "Ta", "Ta", "Ta", "Ta", "Si", "Si", "Si", "Si", "Si", "Si", "Si", "Si", "Ta", "Ta", "Ta", "Ta", "Si", "Si", "Si", "Si", "Si", "Si", "Si", "Si", "Ta", "Ta", "Ta", "Ta", "Si", "Si", "Si", "Si", "Si", "Si", "Si", "Si", "Ta", "Ta", "Ta", "Ta", "Si", "Si", "Si", "Si", "Si", "Si", "Si", "Si", "Rh", "Rh", "Rh", "Rh", "Rh", "Rh", "Rh", "Rh", "Rh", "Rh", "Rh", "Rh", "Rh", "Rh", "Rh", "Rh", "Rh", "Rh", "Rh", "Rh", "Rh", "Rh", "Rh", "Rh", "Rh", "Rh", "Rh", "Rh", "Rh", "Rh", "Rh", "Rh", "Rh", "Rh", "Rh", "Rh", "Rh", "Rh", "Rh", "Rh", "Rh", "Rh", "Rh", "Rh", "Rh", "Rh", "Rh", "Rh", "Rh", "Rh", "Rh", "Rh"], "positions_angstrom": [[2.385, 0.001, 5.676], [0.001, 4.129, 5.676], [7.151, 0.001, 5.676], [4.768, 4.129, 5.676], [0.022, 1.412, 5.501], [-2.362, 5.54, 5.501], [4.788, 1.412, 5.501], [2.405, 5.54, 5.501], [2.365, 2.716, 5.5], [-0.019, 6.844, 5.5], [7.131, 2.716, 5.5], [4.748, 6.844, 5.5], [-1.191, 2.064, 7.782], [-3.574, 6.192, 7.782], [3.576, 2.064, 7.782], [1.192, 6.192, 7.782], [1.261, 3.483, 7.76], [-1.122, 7.611, 7.76], [6.027, 3.483, 7.76], [3.644, 7.611, 7.76], [1.124, 0.645, 7.76], [-1.26, 4.773, 7.76], [5.89, 0.645, 7.76], [3.507, 4.773, 7.76], [1.192, 2.064, 9.962], [-1.192, 6.192, 9.962], [5.958, 2.064, 9.962], [3.575, 6.192, 9.962], [3.632, 0.655, 9.962], [1.249, 4.783, 9.962], [8.399, 0.655, 9.962], [6.016, 4.783, 9.962], [-1.249, 3.473, 9.962], [-3.632, 7.601, 9.962], [3.518, 3.473, 9.962], [1.134, 7.601, 9.962], [2.386, 0.008, 12.157], [0.0, 4.131, 12.147], [7.143, -0.007, 12.157], [4.763, 4.128, 12.147], [0.004, 1.317, 12.15], [-2.388, 5.451, 12.143], [4.773, 1.317, 12.159], [2.386, 5.452, 12.162], [2.376, 2.809, 12.16], [-0.01, 6.94, 12.159], [7.149, 2.807, 12.144], [4.756, 6.942, 12.152], [-1.189, 2.063, 14.35], [-3.587, 6.193, 14.351], [3.585, 2.064, 14.372], [1.175, 6.193, 14.377], [1.261, 3.497, 14.336], [-1.13, 7.622, 14.354], [6.033, 3.452, 14.311], [3.642, 7.603, 14.345], [1.112, 0.656, 14.34], [-1.273, 4.808, 14.309], [5.886, 0.635, 14.352], [3.497, 4.758, 14.334], [1.172, 2.118, 16.486], [-1.313, 6.236, 16.49], [6.064, 2.021, 16.493], [3.579, 6.131, 16.486], [3.407, 0.688, 16.609], [1.087, 4.913, 16.716], [8.446, 0.656, 16.624], [5.91, 4.685, 16.486], [-1.156, 3.573, 16.485], [-3.707, 7.606, 16.61], [3.667, 3.335, 16.709], [1.332, 7.564, 16.626], [5.392, 2.568, 18.828], [2.854, 1.904, 18.66], [0.293, 1.236, 18.77], [7.268, 0.626, 18.636], [3.636, 4.464, 18.757], [1.045, 3.74, 18.755], [7.982, 3.137, 18.685], [1.824, 6.302, 18.647], [-0.723, 5.63, 18.835], [6.235, 5.07, 18.718], [4.725, -0.019, 18.384], [-2.574, 7.582, 18.634], [4.41, 6.993, 18.77], [6.892, 2.083, 20.965], [4.355, 1.438, 20.961], [1.794, 0.819, 20.961], [8.734, 0.18, 21.002], [5.089, 4.013, 21.01], [2.522, 3.362, 20.975], [-0.055, 2.713, 20.976], [3.26, 5.917, 20.977], [0.712, 5.273, 21.012], [-1.87, 4.628, 20.984], [1.416, 7.802, 20.929], [-1.129, 7.161, 20.951], [5.833, 6.544, 20.97], [8.388, 1.666, 23.148], [5.822, 1.032, 23.148], [3.255, 0.396, 23.148], [0.688, -0.239, 23.148], [6.555, 3.572, 23.148], [3.988, 2.937, 23.148], [1.422, 2.302, 23.148], [4.722, 5.477, 23.148], [2.155, 4.842, 23.148], [-0.412, 4.207, 23.148], [2.888, 7.382, 23.148], [0.322, 6.747, 23.148], [-2.245, 6.112, 23.148], [5.455, 2.513, 25.335], [2.888, 1.878, 25.335], [0.322, 1.243, 25.335], [7.288, 0.608, 25.335], [3.622, 4.419, 25.335], [1.055, 3.784, 25.335], [8.022, 3.148, 25.335], [1.788, 6.324, 25.335], [-0.778, 5.689, 25.335], [6.188, 5.054, 25.335], [4.722, -0.027, 25.335], [-2.612, 7.594, 25.335], [4.355, 6.959, 25.335]]}, "work_of_adhesion_is_capped": "The calculated work to part is larger than the metal's own work of cohesion, so the work of adhesion is the latter. The work to part is the interface's, and a margin of under about 0.1 J/m² doesn't settle which would break first.", "notes_on_the_results": {"warnings": ["By PET-MAD's energies of known phases, these two would react, by 0.59 eV an atom. This is their contact before any new phase has grown."]}, "run_times": ["search of a film's placings with PET-MAD (124 atoms): 94 s on 16 vCPUs (AMD EPYC).", "r²SCAN+rVV10 relaxation of a slab, 5 runs (52 to 124 atoms): 46 to 814 s each on 16 vCPUs (AMD EPYC, Intel Xeon)."]}